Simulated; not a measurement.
{"formula": "BeO", "space_group": "P4_2/mnm", "property": "point defect", "of": {"defect": "O vacancy"}, "method": {"name": "HSE06 supercell at one k-point, with the atoms held where r²SCAN left them after a search in PBEsol, and corrected for its size", "program": "VASP 6.6.1, with our DFT code for the band gap and the permittivities, and pydefect 0.10.1 for the correction", "known_error": "Seven anion vacancies' levels were 0.5 eV from measured ones on average."}, "notes": ["Charges from +2 to −4 were calculated, in a supercell of 128 atoms whose images lie 10.7 Å apart. There, at one mean-value k-point, away from Γ, VASP relaxed 16 defect structures with PBEsol, and then, with r²SCAN, the best at each charge that the defect held. A relaxation stops, often at its first step in the second functional, once it is predicted to gain under 4 meV more in the first or 8 meV in the second, and that gain is counted. One that runs out of steps may have up to 50 meV left. The size correction (after Kumagai and Oba) uses a static permittivity of 5.7 to 7.3 by axis.", "The remaining notes are on the crystal's structure and ground state.", "A real form can lie above another if it is made at high pressure or temperature. DFT can also misrank two forms, as r²SCAN puts rutile above anatase, and hcp Co above bcc.", "The gap in r²SCAN is typically 20 to 30% too narrow, by our tests."], "caution": "Some of these results are doubtful; see the notes after them.", "values": {"host_band_gap_eV": 9.14, "stable_charges": [2, 1, 0, -2], "further_charges_may_be_stable": true, "transition_levels": [{"charges": "+2/+1", "above_valence_band_eV": 3.79, "below_conduction_band_eV": 5.35}, {"charges": "+1/0", "above_valence_band_eV": 3.96, "below_conduction_band_eV": 5.18}, {"charges": "0/-2", "above_valence_band_eV": 8.01, "below_conduction_band_eV": 1.13}]}, "structure": {"cell": {"a": 4.604, "c": 2.683}, "sites": [["Be", "4f", 0.1733, 0.1733, 0], ["O", "4g", 0.1889, 0.8111, 0]], "relaxed_in": "r²SCAN", "starting_structure": "a calculated one from the Materials Project"}, "ground_state": {"method": "r²SCAN", "program": "our DFT code", "energy_above_hull_meV_per_atom": 15, "magnetic_order": "none"}, "notes_on_the_results": {"notes": ["VASP then ran HSE06 on seven of the defect's structures and on the perfect cell, with the atoms held. Those are the states that were stable in r²SCAN or might become so, and the hybrid hasn't tested any other charge. The valence-band top is the perfect cell's highest level, moved by r²SCAN's step from its k-point to the true top, and the gap of 9.1 eV is HSE06's by our DFT code.", "The study in r²SCAN has these doubts. A charge more negative than −2 would be unusual for this defect, and isn't counted. Whether a charge more negative than −2 is stable isn't known, since that turns on an energy that this method can't give. The hybrid ran only on its structures, so a level beside a charge of −3 isn't settled here either.", "As the Fermi level rises through the gap, the defect's charge seems to go from +2 to +1, then 0, then −2, then −3, then −4. (+2/+1) lies 3.79 eV above the valence-band top and 5.35 eV below the conduction-band bottom. (+1/0) lies 3.96 eV above the valence-band top and 5.18 eV below the conduction-band bottom. (0/−2) lies 8.01 eV above the valence-band top and 1.13 eV below the conduction-band bottom. It takes more than one electron at once (negative U), and there the charge −1 lies 0.31 eV higher. (−2/−3) isn't settled, and came out 8.57 eV above the valence-band top and 0.57 eV below the conduction-band bottom. (−3/−4) isn't settled, and came out 8.57 eV above the valence-band top and 0.57 eV below the conduction-band bottom.", "Counting from the valence-band top, the study from r²SCAN's energies, in the same gap, has (+2/+1) at 3.82 eV; (+1/0) at 4.10 eV; (0/−2) at 8.09 eV; (−2/−3) at 8.52 eV; (−3/−4) at 8.71 eV. Not all of that study's levels are settled.", "At a charge of +2, its 4 nearest Be (at first 1.61 to 1.67 Å away) move about 0.45 Å outwards. At a charge of +1, with one unpaired electron and 55% of the atoms' spin on four Be, its 4 nearest Be (at first 1.61 to 1.67 Å away) move about 0.15 Å outwards. At a charge of 0, its 4 nearest Be (at first 1.61 to 1.67 Å away) move about 0.05 Å inwards. At a charge of −2, its 4 nearest Be (at first 1.61 to 1.67 Å away) move by 0.1 to 0.3 Å inwards. At a charge of −3, with one unpaired electron and 33% of the atoms' spin on one Be, its 4 nearest Be (at first 1.61 to 1.67 Å away) move by 0.1 to 0.7 Å inwards.", "At a charge of −3 or −4 the defect has more electrons than its kind usually holds. The extra electrons may be trapped on the host's atoms beside it, and no run shows whether they would be lower if trapped far away.", "The charge +1 is stable by only 0.08 eV, which is within this method's error, so it may not be stable at all. HSE06 often makes so wide a gap too narrow, by a few tenths of an eV or, in the widest, by over 2 eV, so levels may lie further from one edge or both than is given, and one just inside the true gap may be missed.", "The remaining notes are on the crystal's structure and ground state.", "The crystal lies 15 meV per atom above another structure of this formula, a measured one (COD 9008861) in space group P6_3mc."]}, "run_times": {"this_property": ["Our DFT code, r²SCAN single point (8 atoms, 160 k-points): 4 s on 4 vCPUs (AMD EPYC).", "Our DFT code, HSE06 single point with band energies (8 atoms, 108 k-points, bands at 1 k-point): 7 s on 16 vCPUs (AMD EPYC).", "Our DFT code, r²SCAN single point with band energies (8 atoms, 539 k-points, bands at 4 k-points): 5 s on 4 vCPUs (AMD EPYC).", "Our DFT code, r²SCAN DFPT Γ-point phonons, permittivity and Born charges with their ground state (8 atoms, 160 k-points, further k-points of its own for the field's response): 12 s on 4 vCPUs (AMD EPYC).", "pydefect, finite-size charge corrections, 26 runs: 2 to 3 s each on 4 vCPUs, summing to 53 s.", "Its runs, timed or not, include those on the perfect crystal, and the semilocal search for the defect's structures."]}}